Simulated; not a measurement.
{"formula": "RbPb2Br5", "space_group": "I4/mcm", "property": "band gap under pressure", "method": {"name": "r²SCAN+rVV10, from cells of slightly less and more volume with the shape and atoms relaxed, at 0 K", "program": "dft", "known_error": "In our tests of r²SCAN on nine mostly stiff crystals without moments, the gap's dE/d ln V was on average 1.0 eV from the measured one and its dE/dP 7 meV per GPa, though a soft crystal's error per GPa can be many times that."}, "notes": ["The slopes leave out spin–orbit coupling, which can change them.", "The remaining notes are on the crystal's structure and ground state.", "Without spin–orbit coupling, the gap in r²SCAN+rVV10 of a halide of Tl or Pb is typically about 10% too narrow.", "With spin–orbit coupling a gap in r²SCAN+rVV10 is usually too narrow, so it needn't be nearer the real one than the gap without."], "caution": "Some of these results are doubtful; see the notes after them.", "structure": {"cell": {"a": 8.394, "c": 14.41}, "sites": [["Rb", "4a", 0, 0, 0.25], ["Pb", "8h", 0.1633, 0.6633, 0], ["Br", "4c", 0, 0, 0], ["Br", "16l", 0.1549, 0.6549, 0.3629]], "relaxed_in": "r²SCAN+rVV10", "starting_structure": "a measured one from the Crystallography Open Database"}, "values": {"gap_slope_with_pressure_meV_per_GPa": -42.4, "gap_slope_with_log_volume_eV": 0.83, "least_direct_gap_slope_with_log_volume_eV": 1.97, "hydrostatic_bulk_modulus_GPa": 19.6}, "ground_state": {"method": "r²SCAN+rVV10", "program": "dft", "energy_above_hull_meV_per_atom": 0, "band_gap_eV": 3.35, "band_gap_with_spin_orbit_eV": 2.75, "magnetic_order": "none"}, "notes_on_the_results": {"notes": ["With 2% less and more volume (steps of 0.02 in ln V), and the shape and atoms relaxed, the pressure changes by +0.42 and −0.37 GPa, which is a bulk modulus of 19.6 GPa. Each 1% of volume changes a by 0.20% and c by 0.60%.", "The r²SCAN+rVV10 gap changes by −19 meV when squeezed and by +14 meV when stretched, so dE/d ln V is 0.83 eV and dE/dP is −42.4 meV per GPa.", "The least direct gap changes by −41 meV when squeezed and by +38 meV when stretched, so its dE/d ln V is 1.97 eV and its dE/dP is −100.1 meV per GPa.", "A slope of under 1 eV in the volume is within the method's error, so even its sign is unsure."]}, "run_times": {"this_property": ["r²SCAN+rVV10 relaxation in a fixed cell, 5 runs (16 atoms, 75 k-points): from 8 s (2 steps) to 13 s (3 steps) on 16 vCPUs (AMD EPYC), summing to 51 s.", "r²SCAN+rVV10 single point with band energies, 3 runs (16 atoms, bands at 23 k-points): from 8 s (3×3×3 k-mesh) to 9 s (16 k-points) on 16 vCPUs (AMD EPYC), summing to 26 s.", "Together these used 21 vCPU-minutes."]}}